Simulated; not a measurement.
{"formula": "BaSr3Ti4O12", "space_group": "I4mm", "property": "core-level shift in X-ray photoemission", "of": {"line": "Ba 3d", "reference": "barium, in space group 229"}, "method": {"name": "r²SCAN without spin–orbit coupling, with a core electron taken out of one atom in a supercell of 80 atoms, and the valence electrons relaxed (ΔSCF). Our own script subtracts the reference crystal's result", "program": "VASP 6.6.1, with our DFT code and pydefect 0.10.1 for a charged supercell's images", "known_error": "In our tests on 16 lines of oxides with a gap, 11 shifts were 0.4 to 1.5 eV above the measured ones, by 1.1 on average, and the others, which were Ti's and those of the narrow-gap Bi₂O₂Se, were up to 0.8 below them."}, "notes": ["The hole leaves the supercell charged. The screening part includes a correction of +0.38 eV for its periodic images, with the electrons' permittivity of 5.3 to 5.6 that our DFT code gives in r²SCAN.", "Counted from the valence band's top, as the known error's measurements of such crystals are too, a shift tells as much of that top as of the atom's charge. Counted from the Fermi level, as most spectra are, the line would lie higher by up to that top's real distance from the conduction band. The top is r²SCAN's, whose error differs between kinds of state, so a small shift between two crystals with unlike tops may be the functional's.", "A positive shift is a higher binding energy than the reference's. The initial-state part is from the level's depth in the ground state, and the screening part is positive where the hole is screened less well than in the reference. Satellites, vibrations and surfaces are left out.", "The level's depth is from the crystal's own cell, and the screening part from two runs of the supercell with the same settings, with the hole and without. There the hole's atom is a species of its own, and the others may have softer PAW files.", "The reference was calculated at its measured structure.", "The remaining notes are on the crystal's structure and ground state.", "The gap in r²SCAN is typically 20 to 30% too narrow, by our tests."], "values": {"binding_energy_from_the_valence_band_top_eV": 777.12, "binding_energy_shift_eV": -3.38, "initial_state_part_eV": -5.09, "screening_part_eV": 1.71, "counted_from": "the valence band's top", "reference_counted_from": "the Fermi level"}, "structure": {"cell": {"a": 7.844, "c": 7.927}, "sites": [["Ba", "2a", 0, 0, 0.0004], ["Sr", "2a", 0, 0, 0.4955], ["Sr", "4b", 0, 0.5, 0.4962], ["Ti", "8c", 0.2497, 0.2497, 0.744], ["O", "8c", 0.2472, 0.2472, 0.5089], ["O", "8d", 0.2512, 0, 0.2589], ["O", "8d", 0.2527, 0, 0.7565]], "relaxed_in": "r²SCAN", "starting_structure": "an ordered model of a disordered alloy, made by putting other elements into a structure from the Materials Project or the Crystallography Open Database and relaxing it with the learned potential PET-OMat"}, "ground_state": {"method": "r²SCAN", "program": "our DFT code", "energy_above_hull_meV_per_atom": 5, "magnetic_order": "none"}, "run_times": {"this_property": ["Our DFT code, r²SCAN DFPT permittivity and Born charges with their ground state (20 atoms, 72 k-points, further k-points of its own for the field's response): 19 s on 16 vCPUs (AMD EPYC).", "pydefect, image-charge correction: 3 s on 4 vCPUs (AMD EPYC).", "Its runs, timed or not, include those on its reference."]}}